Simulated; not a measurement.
{"formula": "Li2BaSrAsP", "space_group": "P3m1", "property": "relaxed structure and formation energy", "method": {"name": "r²SCAN", "program": "dft", "known_error": "On compounds other than oxides and halides in our tests, it missed measured formation enthalpies by 0.06 eV per atom and volumes by 1.6% on average. Its competing phases and elements may have used any of our builds. Put on one zero, their energies agreed within 0.13 meV per atom in nine of ten, but about one magnetic run in fifty ended in another state."}, "notes": ["A learned potential took the relaxation's first steps, and DFT finished it. No distortion of lower symmetry was looked for, except any that an order of spins or orbitals brings, so the crystal may be unstable against one.", "The hull is built from a list of measured and predicted phases of these elements, in the same method. Most of those were relaxed by a learned potential and then loosely by DFT, which in a few left the potential's cell as it was.", "A label such as Li1 counts that element's sites, in the structure's order.", "Our list of phases has no other structure of this formula, so none was compared.", "The gap in r²SCAN is typically 20 to 30% too narrow, by our tests."], "structure": {"cell": {"a": 4.507, "c": 8.418}, "sites": [["Li", "1a", 0, 0, 0], ["Li", "1b", "1/3", "2/3", 0.4518], ["Ba", "1c", "2/3", "1/3", 0.7298], ["Sr", "1c", "2/3", "1/3", 0.2225], ["As", "1a", 0, 0, 0.4618], ["P", "1b", "1/3", "2/3", 0.9909]], "relaxed_in": "r²SCAN", "before_relaxation": {"source": "a calculated one from the Open Quantum Materials Database", "space_group": "P3m1", "cell": {"a": 4.499, "c": 8.355}, "sites": [["Li", "1a", 0, 0, 0], ["Li", "1b", "1/3", "2/3", 0.448], ["Ba", "1c", "2/3", "1/3", 0.7281], ["Sr", "1c", "2/3", "1/3", 0.2199], ["As", "1a", 0, 0, 0.4589], ["P", "1b", "1/3", "2/3", 0.99]]}}, "values": {"formation_energy_eV_per_atom": -1.161, "energy_above_hull_meV_per_atom": 9, "cohesive_energy_eV_per_atom": 3.37, "band_gap_eV": 1.34, "gap_is_direct": false, "least_direct_gap_eV": 1.51, "density_g_per_cm3": 3.87, "volume_Å3_per_atom": 24.68, "magnetic_order": "none", "dimensions_of_bonding": 3, "is_polar": true, "nearest_neighbours_Å": {"Li–As": 2.6, "Li–P": 2.6, "Li–Sr": 3.21, "Ba–P": 3.41}, "neighbours": {"Li1": "3 P at 2.60 Å and 3 Sr at 3.21 Å [LiP₃ trigonal plane]", "Li2": "3 As at 2.60 Å and 3 Sr at 3.24 Å [LiAs₃ trigonal plane]", "Ba": "3 P at 3.41 Å, 3 As at 3.44 Å and 6 Li (3 at 3.46 and 3 at 3.50 Å) [BaP₃As₃ octahedron, angles 82 to 98°]", "Sr": "6 Li (3 at 3.21 and 3 at 3.24 Å), 3 P at 3.25 Å and 3 As at 3.29 Å [SrP₃As₃ octahedron, angles 86 to 93°]", "As": "3 Li at 2.60 Å, 3 Sr at 3.29 Å and 3 Ba at 3.44 Å", "P": "3 Li at 2.60 Å, 3 Sr at 3.25 Å and 3 Ba at 3.41 Å"}, "lowest_mixture_of_other_formulas": [{"formula": "LiBaAs", "space_group": "P6_3/mmc", "share_of_atoms": 0.5, "formation_energy_eV_per_atom": -1.184, "structure_is_by_analogy": true}, {"formula": "LiSrP", "space_group": "P6_3/mmc", "share_of_atoms": 0.5, "formation_energy_eV_per_atom": -1.156, "structure_is_from": "the Materials Project"}], "energy_above_that_mixture_meV_per_atom": 9}, "notes_on_the_results": {"notes": ["Through its 3 P, Li1 shares edges with 3 Ba and 3 Sr, and corners with 6 Li (Li–P–Li 120°), 3 Ba and 3 Sr. Through its 3 As, Li2 shares edges with 3 Ba and 3 Sr, and corners with 6 Li (Li–As–Li 120°), 3 Ba and 3 Sr. Through its 3 As and 3 P, Ba shares faces with 2 Sr, edges with 6 Li and 6 Ba, and corners with 6 Li and 12 Sr. Through its 3 As and 3 P, Sr shares faces with 2 Ba, edges with 6 Li and 6 Sr, and corners with 6 Li and 12 Ba.", "The formation energy is relative to bcc Li, bcc Ba, fcc Sr (ferromagnetic in r²SCAN, unlike the real metal; the moments lower that metal by about 8 meV per Sr atom), black As (not its usual form) and black P (measured enthalpies usually start from red P or else from white P, which lies higher).", "No moments survive from a start with parallel spins.", "The band gap is indirect, from Γ to M. The least direct gap lies at Γ."]}, "run_times": {"relaxation_and_ground_state": ["The learned potential PET-MAD, first guess at the structure, which DFT may not use (6 atoms): 10 s on 4 vCPUs (AMD EPYC).", "r²SCAN single point, 2 runs (6 atoms): 10 s (75 k-points, spin-polarised) and 11 s (320 k-points) on 4 vCPUs (Intel Xeon).", "r²SCAN relaxation (6 atoms, 75 k-points, 4 steps): 9 s on 4 vCPUs (Intel Xeon).", "r²SCAN single point with band energies, 2 runs (6 atoms, 75 k-points): 9 s (bands at 26 k-points) and 15 s (bands at 76 k-points) on 4 vCPUs (Intel Xeon).", "Together these used 4.3 vCPU-minutes."]}}